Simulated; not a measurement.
{"material": "amorphous SiO₂/largely crystalline HfO₂ with an oxide layer of 75% Lu and 25% Gd", "family": "dipole layers between amorphous silica and largely crystalline hafnia", "design": {"dopant": "Lu", "codopant": "Gd", "share": 25}, "added_cations_1e14_per_cm2": {"Gd": 1.81, "Lu": 5.44}, "method": "Learned potentials made this structure. NEP89 quenched the two films, and PET-MAD relaxed them, and then, with every mass set to 25 u, melted the middle of the stack at 5000 K, held it at 3200 K for 4.5 ps, cooled it to 1400 K in 9 ps and then to 100 K, and relaxed it. r²SCAN in VASP at 420 eV (PAW, Γ point, dipole correction) then relaxed it for up to 12 steps, towards 0.12 eV/Å. Atoms tagged 0 stayed where the potentials put them, and those tagged 2 moved as one body. A threshold shift is the vacuum step of a blank, which is the same stack with a layer of HfO₂, less this stack's. The learned potential is poor for open 4f shells, so it melted Y in place of Gd, and only the DFT relaxation tells the two apart. There Gd is trivalent, with its 4f electrons held in the core, so their levels are left out of the gap. Our DFT code has no PAW file of Eu, Gd or Yb with 4f in the core, so VASP calculated these cells. The undoped ones are our DFT code's.", "check_against_measurements": "This method missed its check: for six elements, differences between mean shifts were 0.32 V off, where 0.25 was allowed and predicting no change gives 0.44. That supports a large change's direction, and not its size. The other quantities are unchecked. Measured with Gd alone, in other stacks: about −0.35 V from a cap of unknown dose, though +0.11 V without the gate's silicon overlayer (Caraveo-Frescas et al., Applied Physics Letters, 2012). No measured shift was compared for Lu.", "limits": "There is no silicon channel, gate metal or fixed charge, and the layer was put at the interface by hand. The potentials have no explicit long-range electrostatics. PET-MAD's energies favour large dipoles more than r²SCAN's do, so it probably exaggerates differences between layers. The slab's free faces can set its gap. The melt's height is fixed by an assumed volume for each oxide, which the added thickness mostly repeats.", "note": "This is one small glass. Its step scatters from glass to glass by 0.6 to 1.2 V, depending on the layer, so only the mean of many is a prediction. A state's shares are of its weight inside VASP's PAW spheres, and another division would give other shares.", "zero_of_the_shifts": "The blank only adds HfO₂ to HfO₂, which should shift nothing, yet its vacuum step lies 0.26 ± 0.05 V from that of the stack with no layer, for an unknown cause. So the zero of these shifts is unsure by about that much, and those from the blank were mostly more negative than the measured ones.", "threshold_shift_of_all_cells_V": {"mean": -0.373, "standard_error": 0.072, "cells": 128, "mean_from_the_stack_with_no_layer": -0.108}, "r2SCAN": {"vacuum_step_hafnia_less_silica_eV": 0.331, "slab_gap_eV": 3.338, "highest_filled_state_shares": {"O": 0.93, "Si": 0.0, "Hf": 0.07, "Gd": 0.0, "Lu": 0.0}, "lowest_empty_state_shares": {"O": 0.48, "Si": 0.4, "Hf": 0.0, "Gd": 0.09, "Lu": 0.03}, "threshold_shift_V": -1.719, "largest_force_left_eV_per_angstrom": 0.167, "dopants": {"Gd": {"effective_coordination_number": 4.62, "oxygen_bond_angstrom": 2.253, "share_of_its_oxygens_on_Si": 0.7, "share_of_its_oxygens_on_Hf": 0.3}, "Lu": {"effective_coordination_number": 5.39, "oxygen_bond_angstrom": 2.184, "share_of_its_oxygens_on_Si": 0.6, "share_of_its_oxygens_on_Hf": 0.6}}, "Si_O_Si_bridges": 37, "oxygens_on_one_Si": 21, "O_O_bonds": 0}, "structure_from_the_learned_potentials": {"cell_angstrom": [10.5, 10.5, 29.0], "elements": "O O O Si O O Si Si O O O O O O Si O O Si Si O O O Si O O Si Si Si Si O O O Si Si O O O O O O O O O Si O Si O O O O O O Si Si Si O Si O Si O Si O O Si O Si Si O O O O O O O Hf O O O Hf O O O Hf O O O O Hf Hf Hf O Hf Hf Hf O Hf Hf O Hf O Hf Hf O O O Hf Hf O O O O O Hf O O O Hf O O O Hf Hf O Hf O Hf Hf O O O O O O O O O Hf O O O O O O O O O Gd Lu O O O O Gd Lu Lu Lu O O O O Lu Lu O O", "tags": "00101011101100111000011000001111010101111000110011001100011111110000110021212221121112122211212111211121221221111212221222212111111222112222121211111111111111111111", "positions_angstrom": [[1.993, 1.491, 8.868], [4.124, 2.274, 7.471], [2.725, 7.815, 11.848], [9.264, 4.665, 5.947], [9.788, 8.031, 14.8], [5.684, 2.677, 5.44], [4.532, 9.817, 9.545], [3.489, 2.343, 14.1], [8.37, 9.25, 10.318], [8.797, 4.752, 7.502], [9.017, 5.518, 14.348], [1.122, 5.669, 9.549], [2.145, 7.383, 7.932], [10.11, 0.345, 8.624], [5.272, 4.338, 10.246], [8.455, 7.632, 12.599], [3.367, 3.811, 9.705], [0.971, 0.713, 7.861], [4.201, 2.12, 5.866], [4.209, 0.537, 5.504], [8.827, 8.846, 5.957], [3.981, 1.719, 12.684], [8.686, 10.434, 9.281], [0.707, 1.694, 6.578], [6.186, 9.282, 5.936], [2.077, 8.446, 6.699], [9.853, 7.606, 6.267], [4.667, 9.713, 6.324], [5.3, 1.57, 11.74], [4.532, 6.273, 14.92], [5.603, 3.028, 11.076], [6.386, 4.515, 9.052], [0.854, 7.152, 8.896], [9.686, 2.694, 10.766], [7.365, 2.613, 7.571], [4.346, 3.597, 14.627], [4.688, 10.034, 7.913], [1.03, 9.908, 11.918], [2.042, 4.77, 11.931], [0.753, 8.212, 10.09], [5.42, 8.563, 9.954], [10.065, 7.369, 7.893], [2.804, 2.816, 5.293], [7.881, 3.848, 8.488], [5.077, 0.605, 10.458], [7.563, 1.321, 13.988], [1.689, 9.894, 7.303], [1.978, 3.761, 7.57], [9.751, 3.138, 12.274], [5.07, 5.652, 11.122], [3.549, 8.567, 6.023], [7.71, 10.076, 7.96], [1.944, 8.936, 11.029], [1.698, 4.431, 10.41], [2.926, 2.761, 8.438], [8.186, 3.61, 5.274], [1.425, 3.113, 6.184], [2.975, 9.651, 9.981], [8.588, 7.052, 14.126], [8.809, 0.27, 13.715], [5.572, 7.536, 14.728], [9.004, 1.153, 10.552], [6.551, 1.186, 12.693], [0.849, 7.406, 15.241], [9.304, 6.249, 5.53], [7.235, 2.443, 5.948], [7.643, 9.903, 6.349], [7.726, 0.898, 5.658], [8.671, 3.559, 9.823], [0.697, 3.175, 10.197], [0.268, 4.088, 5.614], [0.856, 7.983, 5.715], [8.316, 4.796, 23.674], [9.818, 9.674, 17.97], [1.772, 3.043, 23.297], [0.369, 2.931, 18.4], [8.314, 1.296, 23.669], [0.3, 10.044, 21.912], [9.687, 8.293, 22.199], [6.552, 4.719, 16.133], [4.269, 1.382, 20.078], [0.298, 3.045, 21.91], [3.451, 6.533, 19.454], [6.879, 8.328, 19.837], [9.522, 4.86, 20.108], [3.023, 10.051, 21.714], [1.332, 10.007, 19.594], [1.772, 10.044, 23.3], [1.773, 6.542, 23.293], [7.023, 6.543, 23.301], [1.388, 6.292, 14.172], [4.638, 4.701, 16.367], [4.439, 8.296, 22.196], [0.417, 0.864, 18.443], [3.067, 8.296, 23.666], [8.315, 9.713, 19.557], [5.894, 8.245, 18.023], [4.265, 8.323, 20.042], [7.019, 3.043, 23.298], [7.357, 9.884, 17.732], [8.589, 3.141, 19.247], [0.635, 4.842, 17.708], [0.624, 1.294, 23.726], [2.474, 4.138, 16.905], [3.067, 4.793, 23.664], [9.686, 1.294, 22.198], [1.648, 2.361, 16.192], [5.875, 8.297, 23.726], [5.548, 3.042, 21.908], [1.55, 6.102, 19.062], [4.985, 3.059, 17.658], [1.753, 8.71, 15.346], [3.33, 10.145, 19.469], [3.025, 6.545, 21.71], [9.494, 8.079, 19.982], [5.551, 6.545, 21.911], [4.434, 1.293, 22.198], [0.626, 4.796, 23.723], [7.464, 7.076, 17.79], [8.274, 10.044, 21.715], [7.022, 10.044, 23.298], [9.684, 4.794, 22.199], [8.317, 8.294, 23.671], [5.316, 3.111, 19.609], [0.626, 8.291, 23.724], [8.06, 6.257, 19.509], [8.363, 4.046, 15.957], [6.887, 1.857, 19.388], [9.072, 4.948, 17.754], [4.8, 10.169, 17.958], [6.976, 4.509, 19.541], [8.273, 6.544, 21.715], [0.301, 6.543, 21.904], [5.874, 4.794, 23.723], [9.415, 1.175, 19.89], [2.748, 8.519, 18.081], [4.438, 4.794, 22.194], [5.873, 1.293, 23.724], [3.02, 3.039, 21.711], [3.065, 1.295, 23.674], [4.272, 4.819, 20.079], [8.27, 3.047, 21.714], [0.117, 1.019, 16.341], [5.553, 10.045, 21.905], [8.184, 2.495, 17.294], [2.356, 0.964, 17.721], [8.934, 10.081, 15.96], [0.719, 8.106, 18.553], [4.674, 6.415, 17.848], [0.549, 6.762, 16.719], [0.097, 3.841, 15.8], [7.203, 7.4, 14.899], [6.482, 7.538, 11.336], [0.359, 4.31, 13.652], [9.511, 9.615, 12.099], [6.272, 1.255, 17.322], [8.025, 2.796, 14.396], [5.169, 8.601, 15.887], [1.902, 2.815, 14.138], [5.32, 7.809, 13.134], [3.302, 9.745, 16.319], [3.356, 6.283, 12.956], [6.963, 0.64, 15.355], [3.347, 1.239, 15.308]]}, "structure_after_r2SCAN": {"cell_angstrom": [10.5, 10.5, 29.0], "elements": "O O O Si O O Si Si O O O O O O Si O O Si Si O O O Si O O Si Si Si Si O O O Si Si O O O O O O O O O Si O Si O O O O O O Si Si Si O Si O Si O Si O O Si O Si Si O O O O O O O Hf O O O Hf O O O Hf O O O O Hf Hf Hf O Hf Hf Hf O Hf Hf O Hf O Hf Hf O O O Hf Hf O O O O O Hf O O O Hf O O O Hf Hf O Hf O Hf Hf O O O O O O O O O Hf O O O O O O O O O Gd Lu O O O O Gd Lu Lu Lu O O O O Lu Lu O O", "tags": "00101011101100111000011000001111010101111000110011001100011111110000110021212221121112122211212111211121221221111212221222212111111222112222121211111111111111111111", "positions_angstrom": [[1.993, 1.491, 8.868], [4.124, 2.274, 7.471], [2.759, 7.55, 11.728], [9.264, 4.665, 5.947], [9.851, 7.668, 14.441], [5.684, 2.677, 5.44], [4.585, 9.679, 9.501], [3.47, 2.001, 13.885], [8.507, 9.322, 10.347], [8.797, 4.752, 7.502], [9.074, 5.13, 14.177], [1.1, 5.662, 9.517], [2.145, 7.383, 7.932], [10.11, 0.345, 8.624], [5.187, 4.195, 10.15], [8.496, 7.141, 12.327], [3.39, 3.783, 9.662], [0.971, 0.713, 7.861], [4.201, 2.12, 5.866], [4.209, 0.537, 5.504], [8.827, 8.846, 5.957], [3.968, 1.443, 12.446], [8.662, 10.501, 9.272], [0.707, 1.694, 6.578], [6.186, 9.282, 5.936], [2.077, 8.446, 6.699], [9.853, 7.606, 6.267], [4.667, 9.713, 6.324], [5.34, 1.409, 11.585], [4.626, 5.886, 14.678], [5.592, 2.885, 10.945], [6.322, 4.477, 8.988], [0.854, 7.152, 8.896], [9.564, 2.749, 10.635], [7.365, 2.613, 7.571], [4.302, 3.28, 14.388], [4.688, 10.034, 7.913], [1.148, 9.716, 12.011], [2.007, 4.557, 11.844], [0.75, 8.176, 10.123], [5.461, 8.385, 9.796], [10.065, 7.369, 7.893], [2.804, 2.816, 5.293], [7.881, 3.848, 8.488], [5.194, 0.461, 10.301], [7.625, 0.94, 13.759], [1.689, 9.894, 7.303], [1.978, 3.761, 7.57], [9.768, 3.023, 12.154], [4.942, 5.466, 11.078], [3.549, 8.567, 6.023], [7.71, 10.076, 7.96], [2.041, 8.801, 11.054], [1.592, 4.376, 10.333], [2.926, 2.761, 8.438], [8.186, 3.61, 5.274], [1.425, 3.113, 6.184], [3.041, 9.531, 9.996], [8.628, 6.634, 13.879], [8.798, -0.17, 13.405], [5.623, 7.179, 14.531], [8.702, 1.407, 10.189], [6.57, 0.991, 12.52], [0.879, 7.057, 15.034], [9.304, 6.249, 5.53], [7.235, 2.443, 5.948], [7.643, 9.903, 6.349], [7.726, 0.898, 5.658], [8.62, 3.851, 9.882], [0.576, 3.174, 9.995], [0.268, 4.088, 5.614], [0.856, 7.983, 5.715], [8.396, 4.337, 23.34], [9.882, 9.259, 17.708], [1.852, 2.584, 22.964], [0.471, 2.498, 18.112], [8.394, 0.837, 23.336], [0.38, 9.585, 21.578], [9.766, 7.834, 21.865], [6.584, 4.282, 15.838], [4.334, 0.932, 19.769], [0.378, 2.586, 21.577], [3.497, 6.078, 19.174], [6.973, 7.862, 19.564], [9.618, 4.386, 19.774], [3.103, 9.592, 21.381], [1.396, 9.584, 19.306], [1.852, 9.585, 22.966], [1.852, 6.083, 22.96], [7.103, 6.084, 22.968], [1.463, 5.943, 14.004], [4.683, 4.308, 16.146], [4.518, 7.837, 21.862], [0.474, 0.445, 18.18], [3.146, 7.837, 23.332], [8.375, 9.25, 19.265], [5.89, 7.826, 17.81], [4.37, 7.861, 19.693], [7.099, 2.584, 22.964], [7.397, 9.444, 17.472], [8.606, 2.682, 19.007], [0.638, 4.433, 17.528], [0.704, 0.836, 23.392], [2.508, 3.77, 16.715], [3.147, 4.334, 23.33], [9.766, 0.835, 21.865], [1.691, 1.994, 16.015], [5.955, 7.838, 23.392], [5.628, 2.584, 21.574], [1.596, 5.735, 18.782], [5.061, 2.629, 17.364], [1.768, 8.368, 15.153], [3.385, 9.716, 19.18], [3.105, 6.086, 21.376], [9.57, 7.622, 19.657], [5.631, 6.086, 21.578], [4.514, 0.834, 21.864], [0.705, 4.338, 23.39], [7.403, 6.606, 17.499], [8.354, 9.585, 21.381], [7.102, 9.585, 22.964], [9.764, 4.335, 21.865], [8.397, 7.835, 23.338], [5.364, 2.667, 19.317], [0.706, 7.832, 23.391], [8.115, 5.807, 19.178], [8.401, 3.63, 15.749], [6.923, 1.403, 19.116], [9.088, 4.576, 17.492], [4.851, 9.77, 17.688], [7.037, 4.06, 19.271], [8.353, 6.085, 21.382], [0.381, 6.084, 21.57], [5.954, 4.335, 23.389], [9.478, 0.739, 19.602], [2.812, 8.129, 17.777], [4.517, 4.335, 21.86], [5.952, 0.834, 23.391], [3.1, 2.58, 21.377], [3.145, 0.836, 23.34], [4.332, 4.37, 19.759], [8.35, 2.588, 21.38], [0.157, 0.645, 16.108], [5.633, 9.586, 21.572], [8.218, 2.076, 17.059], [2.408, 0.537, 17.453], [8.982, 9.688, 15.715], [0.8, 7.721, 18.262], [4.687, 5.97, 17.555], [0.51, 6.405, 16.481], [0.138, 3.48, 15.628], [7.261, 7.042, 14.646], [6.453, 7.216, 11.173], [0.445, 3.998, 13.562], [9.694, 9.045, 12.045], [6.32, 0.809, 17.072], [8.183, 2.365, 14.213], [5.204, 8.214, 15.694], [1.883, 2.437, 13.949], [5.325, 7.561, 12.971], [3.348, 9.393, 16.073], [3.394, 6.004, 12.819], [7.004, 0.247, 15.107], [3.39, 0.872, 15.072]]}, "run_times": ["melt and quench of 2 cells with the learned potential PET-MAD, 64 runs (164 atoms): 4,223 to 5,994 s each on 4 vCPUs (AMD EPYC).", "r²SCAN relaxation in VASP, 128 runs (164 atoms): 2,207 to 19,687 s each on 16 vCPUs (AMD EPYC, Intel Xeon).", "HSE06 single point in VASP, 4 runs (164 atoms): 1,446 to 2,193 s each on 16 vCPUs (AMD EPYC)."]}